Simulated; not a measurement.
{"formula": "Tb3Cu3Sb4", "space_group": "I-43d", "property": "elastic stiffness", "method": {"name": "r²SCAN, from the stresses under strains of about 1% with the atoms relaxed, at 0 K", "program": "our DFT code", "known_error": "In our tests of r²SCAN on semiconductors and insulators without moments, the bulk modulus was typically 6% from the measured one (167 crystals), and the shear modulus 4%, mostly too high (57)."}, "notes": ["The constants are the independent ones, in Voigt's notation.", "The first three moduli are a polycrystal's, as Hill's means of Reuss's and Voigt's bounds, and they give the sound speeds and the Debye temperature. The hydrostatic bulk modulus is a single crystal's, in the limit of zero pressure. The minimum conductivity is Cahill's estimate of what vibrations alone would carry in the same solid fully disordered, at high temperature, and isn't the crystal's.", "An elastically stable crystal can still have unstable vibrations.", "With 4f held in the core, any softening from those electrons' order or their response to a strain is left out. In our tests on 19 such crystals of trivalent lanthanides, eight of them elements, the bulk modulus was typically 4% from the measured one.", "The values leave out spin–orbit coupling.", "The remaining notes are on the crystal's structure and ground state.", "Tb is calculated as trivalent, with its 4f electrons held in the core, so their moment and levels are left out. Its PAW file is pslibrary's, regenerated with an added f projector that was set by agreement with VASP.", "With spin–orbit coupling a gap in r²SCAN is usually too narrow, so it needn't be nearer the real one than the gap without.", "The ground state's values with spin–orbit coupling are our DFT code's without it, plus the changes that VASP finds in r²SCAN, since our DFT code can't add it with our PAW files that hold 4f electrons in the core."], "caution": "The crystal's structure or ground state is in some doubt; see the notes after the results.", "values": {"bulk_modulus_GPa": 83.6, "shear_modulus_GPa": 55.9, "young_modulus_GPa": 137, "poisson_ratio": 0.23, "elastically_stable": true, "elastic_constants_GPa": {"C11": 159, "C12": 46.0, "C44": 55.6}, "density_g_per_cm3": 8.77, "hydrostatic_bulk_modulus_GPa": 83.6, "bulk_modulus_bounds_GPa": [83.6, 83.6], "shear_modulus_bounds_GPa": [55.9, 55.9], "universal_anisotropy_index": 0.0, "bulk_over_shear_modulus": 1.49, "young_moduli_along_x_y_z_GPa": [138, 138, 138], "linear_compressibilities_along_x_y_z_per_TPa": [3.99, 3.99, 3.99], "longitudinal_sound_speed_km_per_s": 4.25, "transverse_sound_speed_km_per_s": 2.53, "mean_sound_speed_km_per_s": 2.8, "debye_temperature_K": 298, "minimum_lattice_thermal_conductivity_W_per_m_K": 0.66}, "structure": {"cell": {"a": 9.564}, "sites": [["Tb", "12a", 0.375, 0, 0.25], ["Cu", "12b", 0.875, 0, 0.25], ["Sb", "16c", 0.0787, 0.0787, 0.0787]], "relaxed_in": "r²SCAN", "starting_structure": "a calculated one from the Materials Project"}, "ground_state": {"method": "r²SCAN", "program": "our DFT code", "energy_above_hull_meV_per_atom": 0, "magnetic_order_without_4f_moments": "none"}, "notes_on_the_results": {"notes": ["The remaining notes are on the crystal's structure and ground state.", "The ground state's band edges weren't searched for again with spin–orbit coupling, so its gap with that may be too wide.", "Without spin–orbit coupling, a narrow gap in r²SCAN of a compound of Sb, Te, Hg or Tl can be too wide as well as too narrow."]}, "run_times": {"this_property": ["Our DFT code, r²SCAN relaxation in a fixed cell for the elastic constants, 2 runs (20 atoms, 8×8×8 k-mesh, 5 steps): 7.0 to 7.3 min each on 16 vCPUs (AMD EPYC)."]}}